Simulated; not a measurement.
{"title": "Dissociative adsorption, on bare Ru(0001): N₂H₄ dissociates at its N–N bond", "sort": "dissociative adsorption", "process": "Steps of this sort occur in chemical vapour and atomic layer deposition. These molecules and this surface are one of many combinations that were calculated for comparison, and need not be a working process.", "equation": "N₂H₄ → NH₂* + NH₂*", "notation": "A star marks what is bound to the surface.", "surface": "bare Ru(0001)", "molecules": ["N₂H₄, hydrazine"], "series": [{"series": "on several surfaces: N₂H₄ dissociates at its N–N bond", "what_changes": "the surface", "here": "bare Ru(0001)"}], "method": {"slab": "The slab was cut from the bulk crystal, with 4 atomic layers. The lowest 2 are held at the bulk's places. The cell has r²SCAN+rVV10's own lattice constants. For this record DFT relaxed all but the 32 held atoms of the slab's 64 (Ru₆₄), in a periodic cell of 10.79 by 10.79 Å at 120° (1.01 nm²) that is 22.5 Å high.", "dft": "Plane-wave PAW DFT in our DFT code, with a cutoff of 510 eV (around which the plane waves fade out), a 3×3 mesh of k-points shifted from Γ by 0.5 and 0.5 of a step, Gaussian smearing of 0.2 eV and a dipole correction. Each gas is one molecule in a box, at the same cutoff. Structures were converged on r²SCAN+rVV10's own forces, to 0.03 eV/Å unless a doubt says otherwise, by our optimiser, in which a learned potential only chooses the next point. Each energy is then a single point with a search for lower electronic states, magnetic ones included. The values in rev-vdW-DF2 and RPBE are such single points on r²SCAN+rVV10's structures, and not those methods' own minima or saddles. RPBE has no dispersion term, so can put a state that dispersion binds, as it does a large adsorbed molecule, far too high.", "search": "Paths were searched with the potential PET-MAD (PET-MAD-S 1.6, learned from r²SCAN without spin), with D3(BJ) added. From 3 choices of reacting atoms it relaxed 214 poses with the bonds half made, tried to climb from 26 of them to saddles, and drove the bonds from 20 other starts, and found 25 paths, repeats included. The choices were of these sorts: over one Ru atom; with the molecule's N brought to a Ru atom bonded to nine Ru, and its N to a Ru atom bonded to nine Ru. A second learned potential made 132 further searches for saddles and relaxed 200 poses of the adsorbed gas. 5 of the lowest paths were then tried in DFT. The record gives one that runs downhill from the gas if there is one, and otherwise the lowest, preferring those without side reactions. Each saddle has a negative curvature in DFT, and was followed down on both sides. A lower path, or another reaction altogether, may exist. Any barrier between the gas and the path's start wasn't searched for in DFT.", "zero_point_terms": "They are harmonic, from the vibrations of 8 atoms at and around the reacting bonds, with all the others held. Each is for r²SCAN+rVV10's own states, and needn't suit a method whose value is between others.", "warnings": "The optimiser's points go through the program's interface for dynamics, which can warn of a trajectory's energy whenever the search jumps to an unrelated structure. A real change of electronic state at a given structure shows against its single point, and is then listed as a doubt."}, "known_errors": ["This sort of step missed our check against measurements. Against 10 barriers from the gas to the dissociation of H₂, CH₄ and NH₃ on elemental metals, derived from experiments, r²SCAN+rVV10 was off by 0.34 eV on average (55% of their mean size), and too low in 9. Of 24 differences over 0.3 eV between those cases, r²SCAN+rVV10 had the right sign in 24, and was off by 0.26 eV (35%) on average. Most of the references are for a rigid face, where ours relaxes. That of H₂ on Ru is on the way in from the gas, where ours is a later saddle. No precursor was checked.", "In 97 random steps of this kind, searched with one potential, a second search with twice the tries found a path more than 0.1 eV lower, or one with no barrier, in 16, where barriers averaged 0.9 eV. Three slower ones hadn't ended, and neither search can find a mechanism that wasn't among its routes.", "On our structures, mostly of non-metals, VASP's single points repeated 133 of r²SCAN+rVV10's barriers to 0.008 eV on average (1% of their mean size), and 159 reaction energies to 0.012 eV (1%). A finer k-mesh moved such values by under 0.01 eV on average (under 1%), and by 0.17 eV at most.", "Energies are electronic ones, extrapolated to no smearing, with no zero-point, thermal or entropy terms and no spin–orbit coupling. They hold for this slab and coverage, and the slab's size wasn't varied for this case."], "reacting_bonds": {"site_and_mechanism": "with the molecule's N brought to a Ru atom bonded to nine Ru, and its N to a Ru atom bonded to nine Ru", "bonds_to_break": ["N65–N66"], "pairs_that_the_search_drew_together": ["N65–Ru55", "N66–Ru51"]}, "outcome": "One saddle was found on the path.", "values": [{"quantity": "barrier", "definition": "The energy of the saddle less that of the path's start.", "eV": {"r²SCAN+rVV10": 0.4, "rev-vdW-DF2": 0.31, "RPBE": 0.29}, "agreement": "The slab's 2 methods with dispersion span 0.09 eV, or 23% of r²SCAN+rVV10's value.", "zero_point_term_to_add_eV": {"r²SCAN+rVV10": -0.11}}, {"quantity": "saddle's energy from the gas", "definition": "The energy of the saddle less that of the reactants apart. It's negative where the saddle lies below the gas's level.", "eV": {"r²SCAN+rVV10": -1.49, "rev-vdW-DF2": -1.4, "RPBE": -0.47}, "agreement": "The slab's 2 methods with dispersion agree on the sign, and span 0.09 eV, or 6% of r²SCAN+rVV10's value. RPBE, without dispersion, has the same sign as r²SCAN+rVV10.", "zero_point_term_to_add_eV": {"r²SCAN+rVV10": -0.03}}, {"quantity": "reverse barrier", "definition": "The energy of the saddle less that of the path's end.", "eV": {"r²SCAN+rVV10": 2.11, "rev-vdW-DF2": 1.91, "RPBE": 1.84}, "agreement": "The slab's 2 methods with dispersion span 0.20 eV, or 9% of r²SCAN+rVV10's value.", "zero_point_term_to_add_eV": {"r²SCAN+rVV10": 0.0}}, {"quantity": "adsorption energy", "definition": "The energy of the path's start less that of the reactants apart. It's negative where the gas binds, before it reacts. Only places near the reacting sites were searched.", "eV": {"r²SCAN+rVV10": -1.89, "rev-vdW-DF2": -1.71, "RPBE": -0.76}, "agreement": "The slab's 2 methods with dispersion agree on the sign, and span 0.18 eV, or 10% of r²SCAN+rVV10's value. RPBE, without dispersion, has the same sign as r²SCAN+rVV10.", "zero_point_term_to_add_eV": {"r²SCAN+rVV10": 0.08}}, {"quantity": "reaction energy", "definition": "The energy of the path's end less that of the reactants apart. It's negative where the step releases energy. The product is the minimum in which this path ends, and may not be the lowest.", "eV": {"r²SCAN+rVV10": -3.6, "rev-vdW-DF2": -3.32, "RPBE": -2.3}, "agreement": "The slab's 2 methods with dispersion agree on the sign, and span 0.28 eV, or 8% of r²SCAN+rVV10's value. RPBE, without dispersion, has the same sign as r²SCAN+rVV10.", "zero_point_term_to_add_eV": {"r²SCAN+rVV10": -0.03}}], "rate_constants": {"about": "log₁₀ of rates in s⁻¹ over one saddle at one site, by harmonic transition-state theory. Each takes its method's energies, and r²SCAN+rVV10's quantum vibrations of the atoms that the zero-point terms cover, with those under 50 cm⁻¹ raised to that. The spread is that of the methods with dispersion. It isn't the whole error, since tunnelling, other paths, anharmonic motion and the other atoms' entropy are left out. None is given where a barrier is too low for the theory, or from a molecule that the method binds by under 3kT. They haven't been checked against measurements, and aren't rates of growth or etching.", "tables": [{"of": "From the path's start over the saddle. The molecule can desorb instead, so this doesn't rank gases by how readily they react.", "rates": [{"celsius": 100, "log10_per_second": {"r²SCAN+rVV10": 8.5, "rev-vdW-DF2": 9.8, "RPBE": 10.0}, "spread_in_decades": 1.3}, {"celsius": 200, "log10_per_second": {"r²SCAN+rVV10": 9.5, "rev-vdW-DF2": 10.5, "RPBE": 10.6}, "spread_in_decades": 1.0}, {"celsius": 300, "log10_per_second": {"r²SCAN+rVV10": 10.1, "rev-vdW-DF2": 10.9, "RPBE": 11.0}, "spread_in_decades": 0.8}, {"celsius": 400, "log10_per_second": {"r²SCAN+rVV10": 10.5, "rev-vdW-DF2": 11.2, "RPBE": 11.3}, "spread_in_decades": 0.7}]}, {"of": "Backwards from the path's end over the saddle.", "rates": [{"celsius": 100, "log10_per_second": {"r²SCAN+rVV10": -15.5, "rev-vdW-DF2": -12.8, "RPBE": -11.8}, "spread_in_decades": 2.7}, {"celsius": 200, "log10_per_second": {"r²SCAN+rVV10": -9.4, "rev-vdW-DF2": -7.3, "RPBE": -6.5}, "spread_in_decades": 2.1}, {"celsius": 300, "log10_per_second": {"r²SCAN+rVV10": -5.5, "rev-vdW-DF2": -3.8, "RPBE": -3.1}, "spread_in_decades": 1.7}, {"celsius": 400, "log10_per_second": {"r²SCAN+rVV10": -2.7, "rev-vdW-DF2": -1.3, "RPBE": -0.7}, "spread_in_decades": 1.4}]}]}, "notes": ["A separate search over sites and conformers found no product of this equation alone that lies more than 0.05 eV below this path's."], "states": {"about": "All of these are r²SCAN+rVV10's, unless a key names another method. An atom's number is its place in the cell, and a bonded neighbour is any atom within about 1.3 times the sum of the covalent radii, which at a saddle can be a mere contact. Energies count from the surface before the step, with any arriving gas far away. An imaginary wavenumber is from DFT's curvature along a direction that the optimiser's model gave, so its size is a lower limit. Stiff vibrations are the harmonic ones above 1300 cm⁻¹, of the atoms around the reacting bonds alone. Where a molecule has no bound empty level, its LUMO is a state of its box. A d band's centre is taken from 10 eV below the Fermi level to 5 eV above. The dipole is the whole cell's, and is positive where its positive end is on top.", "in_order": [{"state": "the surface before the step", "is": "a minimum", "bonded_neighbours_Å": {"Ru51": "9 Ru at 2.57 to 2.70", "Ru55": "9 Ru at 2.57 to 2.70"}, "bader_charges_e": {"Ru51": -0.06, "Ru55": -0.06}, "work_function_eV": 5.15, "d_band_centres_from_the_fermi_level_eV": {"Ru51": -1.65, "Ru55": -1.65}, "dipole_e_Å": 0.02}, {"state": "the arriving gas", "is": "a molecule of N₂H₄", "lengths_Å": {"N65–N66": 1.43}, "stiff_vibrations_per_cm": [1305, 1338, 1673, 1686, 3441, 3453, 3547, 3556], "bonded_neighbours_Å": {"N65": "H68 1.01, H67 1.02, N66 1.43", "N66": "H69 1.01, H70 1.02, N65 1.43"}, "bader_charges_e": {"N65": -0.69, "N66": -0.69}, "homo_lumo_gap_eV": {"r²SCAN+rVV10": 5.77}}, {"state": "the path's start", "is": "a minimum", "energy_eV": -1.89, "lengths_Å": {"N65–N66": 1.47, "N65–Ru55": 2.19, "N66–Ru51": 2.19}, "stiff_vibrations_per_cm": [1384, 1578, 1593, 3388, 3400, 3487, 3497], "bonded_neighbours_Å": {"Ru51": "N66 2.19, 9 Ru at 2.61 to 2.74", "Ru55": "N65 2.19, 9 Ru at 2.61 to 2.74", "N65": "H68 1.02, H67 1.02, N66 1.47, Ru55 2.19", "N66": "H70 1.02, H69 1.02, N65 1.47, Ru51 2.19"}, "bader_charges_e": {"Ru51": 0.1, "Ru55": 0.09, "N65": -0.73, "N66": -0.73, "sum over the atoms from the gas": 0.18}, "work_function_eV": 3.73, "dipole_e_Å": 0.81}, {"state": "the saddle", "is": "a saddle", "energy_eV": -1.49, "lengths_Å": {"N65–N66": 1.9, "N65–Ru55": 2.04, "N66–Ru51": 2.04}, "imaginary_wavenumber_per_cm": 425, "stiff_vibrations_per_cm": [1482, 1505, 3412, 3420, 3532, 3533], "bonded_neighbours_Å": {"Ru51": "N66 2.04, 9 Ru at 2.63 to 2.74", "Ru55": "N65 2.04, 9 Ru at 2.63 to 2.73", "N65": "H68 1.02, H67 1.02, Ru55 2.04", "N66": "H70 1.02, H69 1.02, Ru51 2.04"}, "bader_charges_e": {"Ru51": 0.18, "Ru55": 0.18, "N65": -0.86, "N66": -0.86, "sum over the atoms from the gas": -0.14}, "work_function_eV": 3.98, "dipole_e_Å": 0.67}, {"state": "the path's end", "is": "a minimum", "energy_eV": -3.6, "lengths_Å": {"N65–N66": 5.39, "N65–Ru55": 2.11, "N66–Ru51": 2.11}, "stiff_vibrations_per_cm": [1549, 1552, 3428, 3430, 3515, 3516], "bonded_neighbours_Å": {"Ru51": "N66 2.11, 9 Ru at 2.60 to 2.79", "Ru55": "N65 2.11, 9 Ru at 2.60 to 2.79", "N65": "H67 1.02, H68 1.02, Ru59 2.11, Ru55 2.11", "N66": "H69 1.02, H70 1.02, Ru51 2.11, Ru63 2.11"}, "bader_charges_e": {"Ru51": 0.15, "Ru55": 0.15, "N65": -1.12, "N66": -1.12, "sum over the atoms from the gas": -0.73}, "work_function_eV": 4.28, "dipole_e_Å": 0.5, "other_bonds_since_the_reactants": "Ru59–N65 and Ru63–N66 formed"}]}, "structures": {"about": "Positions in Å of the reacting groups and the atoms that hold them, with the vacuum along +z. The slab is periodic in its plane, so two bonded atoms may be printed a cell apart. The minima and saddles are r²SCAN+rVV10's.", "the path's start": "Ru51 -1.34 5.45 12.34; Ru55 1.33 5.45 12.35; Ru59 4.06 5.45 12.31; Ru63 -4.07 5.45 12.31; N65 0.73 5.44 14.45; N66 -0.74 5.45 14.45; H67 1.08 6.27 14.94; H68 1.06 4.61 14.93; H69 -1.07 6.30 14.92; H70 -1.08 4.63 14.95", "the saddle": "Ru51 -1.33 5.45 12.38; Ru55 1.33 5.45 12.38; Ru59 4.06 5.45 12.30; Ru63 -4.07 5.45 12.30; N65 0.95 5.45 14.38; N66 -0.96 5.45 14.38; H67 1.17 6.28 14.92; H68 1.15 4.61 14.92; H69 -1.17 6.29 14.92; H70 -1.17 4.62 14.93", "the path's end": "Ru51 -1.40 5.44 12.36; Ru55 1.39 5.44 12.36; Ru59 4.00 5.44 12.36; Ru63 -4.00 5.44 12.36; N65 2.69 5.39 14.02; N66 -2.70 5.39 14.02; H67 2.70 6.21 14.62; H68 2.69 4.57 14.61; H69 -2.70 6.21 14.62; H70 -2.70 4.57 14.61"}, "run_times": ["search for the step's paths with the learned potential PET-MAD and D3(BJ) (70 atoms): 1,124 s on 16 vCPUs (AMD EPYC).", "first guesses at the step's saddles with the learned potential PET-MAD and D3(BJ) (70 atoms): 200 s on 16 vCPUs (Intel Xeon).", "searches for saddles and their ends with a learned potential, and not DFT, 3 runs (70 atoms): 9 to 84 s each on one shared H100.", "turning groups about their bonds, with no energies: 2 s on 4 vCPUs (Intel Xeon).", "relaxations with a learned potential, and not DFT, 2 runs (70 atoms): 9 to 23 s each on one shared H100.", "checks of the proposed structures with the learned potential PET-MAD and D3(BJ), 2 runs (70 atoms): 20 to 55 s each on 8 vCPUs (Intel Xeon).", "r²SCAN+rVV10 relaxation in our DFT code, with the learned potential PET-MAD choosing the steps, 9 runs (64 to 70 atoms): 63 to 717 s each on 16 vCPUs (AMD EPYC, AMD EPYC 9755, Intel Xeon).", "r²SCAN+rVV10 single point in our DFT code, with a search for lower electronic states, 12 runs (64 to 70 atoms): 371 to 2,571 s each on 16 vCPUs (AMD EPYC, AMD EPYC 9755, Intel Xeon).", "r²SCAN+rVV10 relaxation of a molecule in our DFT code, with the learned potential PET-MAD choosing the steps (6 atoms): 12 s on 8 vCPUs (AMD EPYC).", "r²SCAN+rVV10 single point of a molecule in our DFT code, with a search for lower electronic states (6 atoms): 12 s on 8 vCPUs (AMD EPYC).", "r²SCAN+rVV10 search for saddles and their ends in our DFT code, with the learned potential PET-MAD choosing the steps (70 atoms): 3,496 s on 16 vCPUs (AMD EPYC).", "search for the lowest product with the learned potential PET-MAD and D3(BJ) (70 atoms): 326 s on 16 vCPUs (AMD EPYC).", "rev-vdW-DF2 single point of a molecule in our DFT code, with a search for lower electronic states (6 atoms): 9 s on 8 vCPUs (AMD EPYC).", "RPBE single point of a molecule in our DFT code, with a search for lower electronic states (6 atoms): 5 s on 8 vCPUs (AMD EPYC).", "rev-vdW-DF2 single point in our DFT code, with a search for lower electronic states (64 atoms): 184 s on 16 vCPUs (AMD EPYC).", "RPBE single point in our DFT code, with a search for lower electronic states (64 atoms): 156 s on 16 vCPUs (AMD EPYC).", "rev-vdW-DF2 single points on 3 structures in our DFT code, with a search for lower electronic states (70 atoms): 1,119 s on 16 vCPUs (Intel Xeon).", "RPBE single points on 3 structures in our DFT code, with a search for lower electronic states (70 atoms): 937 s on 16 vCPUs (AMD EPYC).", "r²SCAN+rVV10 force constants by finite differences in our DFT code, 4 runs (64 to 70 atoms): 274 to 1,283 s each on 16 vCPUs (AMD EPYC).", "r²SCAN+rVV10 force constants by finite differences in our DFT code (6 atoms): 61 s on 8 vCPUs (AMD EPYC)."]}